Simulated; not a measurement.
{"formula": "CuCoO3", "space_group": "R-3", "property": "surface energy and band edges", "of": {"face": "(0 0 0 1)", "termination": "Cu, with 3 O at 0.88 Å beneath it as cut"}, "method": {"name": "r²SCAN+U (U = 2.3 eV on Co) on a slab, with HSE06 for the band edges that are marked so", "program": "dft", "known_error": "Magnets with a gap are untested, and on ten faces of other crystals ionisation energies were on average 0.8 eV too low in r²SCAN and 0.4 eV off in HSE06, and up to 1.7 and 1.1 too low. No slab in those tests had a U."}, "notes": ["The slab was started in the crystal's magnetic order, and no other was tried at the face.", "The moments are sizes, for each element's outermost atoms, however deep those lie. Each is within a sphere whose radius is about 0.4 of its atom's shortest bond, so a change in that bond at the face changes the value by that alone.", "The cut breaks 29.5 Cu–O (2.04 Å) bonds per nm², for the two new faces together.", "With a U, the d or f electrons at a face may have several states, and no other was sought.", "The slab is bare and stoichiometric. A learned potential (PET-OMat) chose its cut and starting positions, from which r²SCAN+U relaxed it, with its middle held. A reconstruction may have been missed.", "The remaining notes are on the crystal's structure and ground state.", "r²SCAN binds monovalent Cu in oxides too weakly against divalent Cu and the metal, by about 0.1 eV for each Cu atom in our test against measurement. So it makes Cu₂O unstable against CuO and Cu, though the real one is stable.", "r²SCAN+U can choose the wrong magnetic order, or give one to a crystal that really has none."], "caution": "Some of these results are doubtful; see the notes after them.", "values": {"surface_energy_J_per_m2": 1.03, "ionisation_energy_eV": 6.21, "electron_affinity_eV": 5.2, "ionisation_energy_hse06_eV": 6.79, "electron_affinity_hse06_eV": 4.67, "gap_at_face_eV": 1.01, "tensile_surface_stress_averaged_over_directions_N_per_m": -0.1, "outer_atoms_move_out_from_slab_middle_A": {"Cu": -0.51}, "moment_within_spheres_of_topmost_atoms_μB": {"Cu": 0.68}, "their_moment_within_spheres_in_the_crystal_μB": {"Cu": 0.92}}, "structure": {"cell": {"a": 4.849, "c": 13.228}, "sites": [["Cu", "6c", 0, 0, 0.1468], ["Co", "6c", 0, 0, 0.3441], ["O", "18f", 0.0096, 0.3091, 0.253]], "relaxed_in": "r²SCAN+U (U = 2.3 eV on Co)", "starting_structure": "a calculated one from the Open Quantum Materials Database", "slab": {"atoms": 50, "thickness_A": 22.0, "surface_cell": {"a": 4.85, "b": 4.85, "gamma": 120.0}}}, "ground_state": {"method": "r²SCAN+U", "program": "dft", "energy_above_hull_meV_per_atom": 40, "magnetic_order": "antiferromagnetic"}, "notes_on_the_results": {"notes": ["The band edges in HSE06 rest on its gap for the crystal, of 2.13 eV. If this gap lies between the filled and the empty d levels of Co, HSE06 may overstate it, since in pyrite it sets such levels over 1 eV farther apart than GW does (Zhang and Jiang, 2021, Front. Chem. 9, 747972).", "The remaining notes are on the crystal's structure and ground state.", "One compound that might be among its lowest competing phases, Cu₅Co₁₉O₃₂ (structure by analogy, space group R3m, with 56 atoms in its primitive cell), went uncalculated, so the energy above the hull may be too low.", "The crystal has moments on Cu, which has no U, and in our tests on such compounds the gap in r²SCAN+U was typically a third of HSE06's."]}, "run_times": {"this_property": ["The learned potential PET-OMat, first guess at the structure, which DFT may not use (10 atoms): 10 s on 4 vCPUs (AMD EPYC).", "The learned potential PET-OMat, screening and relaxations of candidate slabs, 3 runs (at most 96 atoms): from 61 s (1 face) to 4.5 min (14 faces) on 16 vCPUs (AMD EPYC), summing to 6.9 min.", "r²SCAN+U relaxation in a fixed cell, 7 runs (spin-polarised, cell with vacuum): from 22 s (30 atoms, 16 k-points, 4 steps) to 8.2 min (60 atoms, 48 k-points, 4 steps) on 16 vCPUs, summing to 18 min.", "r²SCAN+U single point, 9 runs (spin-polarised): from 30 s (30 atoms, 16 k-points, cell with vacuum) to 9.7 min (40 atoms, 96 k-points, cell with vacuum) on 16 vCPUs, summing to 27 min.", "r²SCAN+U single point, 3 runs (spin-polarised): from 21 s (30 atoms, 16 k-points, cell with vacuum) to 64 s (10 atoms, 360 k-points) on 4 vCPUs (AMD EPYC), summing to 2.3 min.", "r²SCAN+U single point with band energies, 3 runs (spin-polarised, cell with vacuum): from 83 s (50 atoms, 36 k-points, bands at 14 k-points) to 14 min (60 atoms, 96 k-points, bands at 29 k-points) on 16 vCPUs, summing to 19 min.", "r²SCAN+U single point with band energies (10 atoms, 98 k-points, bands at 1 k-point, spin-polarised): 15 s on 4 vCPUs (AMD EPYC).", "HSE06 single point with band energies (10 atoms, 98 k-points, bands at 5 k-points, spin-polarised): 42 s on 16 vCPUs (AMD EPYC).", "HSE06 single point, 3 runs (spin-polarised, cell with vacuum): from 3.3 min (30 atoms, 16 k-points) to 7.9 min (40 atoms, 15 k-points) on 16 vCPUs (AMD EPYC), summing to 17 min.", "Together these used 24 vCPU-hours.", "These runs were for 3 cuts of its faces together."]}}